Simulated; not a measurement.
{"formula": "Ti2AuO", "space_group": "Cmcm", "property": "relaxed structure and formation energy", "method": {"name": "r²SCAN", "program": "our DFT code", "known_error": "On compounds other than oxides and halides in our tests, it missed measured formation enthalpies by 0.06 eV per atom and volumes by 1.6% on average. Its competing phases and elements may have used any of our builds. Put on one zero, their energies agreed within 0.13 meV per atom in nine of ten, but about one magnetic run in fifty ended in another state."}, "notes": ["A learned potential took the relaxation's first steps, and DFT finished it. No distortion of lower symmetry was looked for, except any that an order of spins or orbitals brings, so the crystal may be unstable against one.", "The values with spin–orbit coupling rest on a further run, with no atom moved and the spins started along c. All the others leave it out. In our tests on six compounds, our DFT code and VASP differed by 0.01 eV per atom on average in the coupling's effect on the formation energy.", "The hull is built from a list of measured and predicted phases of these elements, in the same method. Most of those were relaxed by a learned potential and then loosely by DFT, which in a few left the potential's cell as it was.", "In our tests the cohesive energies of 22 transition metals missed by 0.4 eV per atom on average, and a compound carries its elements' errors in proportion.", "The states at the Fermi level are averaged over about 0.1 eV.", "A label such as Ti1 counts that element's sites, in the structure's order.", "The formation energy is relative to ω-Ti (lower in r²SCAN than its usual form), fcc Au and O₂ molecules.", "Our list of phases has no other structure of this formula, so none was compared."], "caution": "Some of these results are doubtful; see the notes after them.", "structure": {"cell": {"a": 2.973, "b": 16.986, "c": 4.213}, "sites": [["Ti", "4c", 0, 0.1117, 0.25], ["Ti", "4c", 0, 0.2924, 0.25], ["Au", "4c", 0, 0.4504, 0.25], ["O", "4c", 0, 0.7019, 0.25]], "relaxed_in": "r²SCAN", "before_relaxation": {"source": "a calculated one from the Open Quantum Materials Database", "space_group": "Cmcm", "cell": {"a": 3.022, "b": 16.645, "c": 4.274}, "sites": [["Ti", "4c", 0, 0.111, 0.25], ["Ti", "4c", 0, 0.2877, 0.25], ["Au", "4c", 0, 0.4501, 0.25], ["O", "4c", 0, 0.7, 0.25]]}}, "values": {"formation_energy_eV_per_atom": -1.53, "energy_above_hull_meV_per_atom": 119, "cohesive_energy_eV_per_atom": 5.44, "band_gap_eV": 0.0, "states_at_fermi_level_per_eV_per_atom": 0.64, "unenhanced_sommerfeld_coefficient_mJ_per_K2_per_mol_of_atoms": 1.52, "density_g_per_cm3": 9.64, "volume_Å3_per_atom": 13.3, "magnetic_order": "antiferromagnetic", "kind_of_order_is_decided_in_this_method": false, "net_moment_μB_per_formula_unit": 0.0, "formation_energy_with_spin_orbit_eV_per_atom": -1.551, "band_gap_with_spin_orbit_eV": 0.0, "states_at_fermi_level_with_spin_orbit_per_eV_per_atom": 0.63, "dimensions_of_bonding": 3, "is_polar": false, "nearest_neighbours_Å": {"Ti–O": 2.11, "Ti–Au": 2.68}, "neighbours": {"Ti1": "2 O at 2.14 Å (88° apart), 6 Au (4 at 2.79 and 2 at 3.12 Å) and 7 Ti (2 at 2.97, 4 at 3.05 and 1 at 3.07 Å)", "Ti2": "4 O (2 at 2.11 and 2 at 2.14 Å), 1 Au at 2.68 Å and 11 Ti at 2.95 to 3.07 Å", "Au": "7 Ti (1 at 2.68, 4 at 2.79 and 2 at 3.12 Å) and 4 Au (2 at 2.70 and 2 at 2.97 Å)", "O": "6 Ti (2 at 2.11 and 4 at 2.14 Å) [OTi₆ octahedron]"}, "lowest_mixture_of_other_formulas": [{"formula": "Ti3AuO", "space_group": "Pm-3m", "share_of_atoms": 0.417, "formation_energy_eV_per_atom": -1.419, "structure_is_from": "OQMD"}, {"formula": "TiO", "space_group": "P-62m", "share_of_atoms": 0.333, "formation_energy_eV_per_atom": -2.804, "structure_is_from": "the Materials Project"}, {"formula": "TiAu2", "space_group": "Cmcm", "share_of_atoms": 0.25, "formation_energy_eV_per_atom": -0.489, "structure_is_from": "our own calculations"}], "energy_above_that_mixture_meV_per_atom": 119}, "notes_on_the_results": {"notes": ["Through its 2 O, Ti1 shares an edge with 1 Ti, and corners with 8 Ti (Ti–O–Ti 88 to 180°). Through its 4 O, Ti2 shares edges with 5 Ti, and corners with 10 Ti (Ti–O–Ti 88 to 180°). That count leaves out Au.", "The magnetic order is undecided, since the lowest states are too close to rank with confidence. DFT often gives a metal weak moments that the real one lacks, so this one's may not be real."]}, "run_times": {"relaxation_and_ground_state": ["The learned potential PET-MAD, first guess at the structure, which DFT may not use (8 atoms): 9 s on 4 vCPUs (AMD EPYC).", "Our DFT code, r²SCAN single point, 5 runs (8 atoms): from 7 s (336 k-points, light settings) to 14 s (432 k-points, spin-polarised, light settings) on 4 vCPUs (AMD EPYC), summing to 54 s.", "Our DFT code, r²SCAN single point, 6 runs (spin-polarised): from 14 s (16 atoms, 168 k-points, light settings) to 62 s (32 atoms, 84 k-points, light settings) on 16 vCPUs, summing to 2.9 min.", "Our DFT code, r²SCAN relaxation, 2 runs (spin-polarised): 45 s (8 atoms, 400 k-points, 13 steps) and 2.0 min (16 atoms, 480 k-points, 7 steps) on 16 vCPUs.", "Our DFT code, r²SCAN single point (8 atoms, 336 k-points, spin-polarised, light settings): 2.1 min on 4 vCPUs (AMD EPYC).", "Our DFT code, r²SCAN single point, 4 runs (16 atoms, spin-polarised, light settings): from 34 s (168 k-points) to 63 s (192 k-points) on 16 vCPUs, summing to 2.9 min.", "Our DFT code, r²SCAN single point with band energies (16 atoms, 480 k-points, bands at 222 k-points, spin-polarised): 73 s on 16 vCPUs (Intel Xeon).", "Our DFT code, r²SCAN single point with density of states (16 atoms, 100 k-points, 800-point k-mesh for the density of states, spin-polarised): 24 s on 16 vCPUs (AMD EPYC).", "Our DFT code, r²SCAN+SOC single point with density of states (16 atoms, 100 k-points, 800-point k-mesh for the density of states): 87 s on 16 vCPUs (AMD EPYC).", "Together these used 3.3 vCPU-hours."]}}